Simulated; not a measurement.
{"film": "amorphous TiSi₂O₆", "gas": "H₂", "method": "Plane-wave PAW DFT in VASP 6.6.1, at Γ, in fixed periodic cells with one neutral molecule or atom of the gas. The learned potential PET-MAD-S 1.6, with D3, proposed the sites and paths, and chose the optimiser's steps. Any structure here was then relaxed on r²SCAN+rVV10's own forces, with a cutoff of 400 eV and VASP's standard PAW datasets for most non-metals. Those settings also gave the vibrations, and leave multiple bonds such as N₂'s about 1% too long. Energies are single points at those structures, with more accurate datasets and a cutoff of 600 eV, in r²SCAN+rVV10, rev-vdW-DF2, PBE0-D3(BJ) and r²SCAN. The last lacks long-range dispersion, and any of them may prefer another site or path than the first's. Spin is assumed to be absent. Energies have no zero-point or thermal term, unless they say so.", "cells": "The film is modelled by 5 periodic cells, with no surface, which were chosen from 8 for a low energy and a wide gap. They were quenched from the melt, with springs to keep hot anions from pairing: 3 by the learned potential NEP89, under 1 GPa, at a median of about 10 K/ps and 2 by the learned potential PET-MAD-S 1.6 at a median of about 300 K/ps. The learned potential PET-MAD-S 1.6 then annealed each briefly and kept whichever of 210 or more local disturbances lowered it, and r²SCAN+rVV10 relaxed it to zero stress. This case tried 5 of them, with their atoms relaxed again in VASP.", "check_against_measurements": "This case has no verdict of its own. r²SCAN+rVV10's medians, with zero-point energy, were compared with measurements by marks that were set beforehand. Plain, melt-quenched amorphous SiO₂ passes, against silica glass. For He, Ne, H₂, O₂, Ar and N₂ the barriers to diffusion are off by 0.11 eV (14%) on average, and the permeabilities, at 200 to 1,000 °C, by a factor of 5. With Kr too, the permeabilities' activation energies are off by 0.16 eV (19%). Ar's barriers are too high, and O₂'s and N₂'s too low. SiO₂ of ordinary density that was built by bond switching is too open: its permeabilities are about 30 times too high, and their activation energies just miss their mark of 25%. A looser set of four barriers to diffusion, whose real films may differ from these cells, is off by 44%, and misses its mark of 35%. He's in amorphous ZrSiO₄ is within 1%, and water's is too low by under 10% in SiO₂ and by about a quarter in porous SiCOH, but H₂'s in hydrogenated carbon is six times too high. Against membranes that probably have pores or defects, with no mark, the activation energies of He and H₂ in SiC:H are six to eight times too high, and in the most methylated SiCOH, He's is about 20% too high and CO₂'s a third of the measured one. So a deposited film may pass a gas far more easily than these cells do.", "known_errors": "These are of the barrier to permeation in r²SCAN+rVV10, with percentages of the values' mean size. A case's cells scatter by 0.42 eV (37%) on average, as a standard deviation, so a median of five is itself rough. In cells of 22 films, nearly all of light elements, eight k-points or single points in a second code (our DFT code) each moved it by under 0.01 eV (under 1%) on average. Relaxing at the final settings moved it by 0.02 eV (1%), mostly through one cell that fell by a fifth. In the learned potential, eight copies of the cell with one molecule lowered it by 0.04 eV (3%) on average, and by up to 0.12 eV, in the 20 that converged. A harder search from another seed gave the same value, to 0.03 eV, in 24 of 28 cells, a lower one in two, a higher one in one, and no path in one. ", "film_alone": {"atoms_in_a_cell": {"O": 72, "Si": 24, "Ti": 12}, "density_g_per_cm3": 2.49, "median_gap_at_Γ_eV": {"r²SCAN+rVV10": 3.71, "rev-vdW-DF2": 3.31, "PBE0-D3(BJ)": 5.78, "r²SCAN": 3.71}}, "definitions": "A cell's path is the lowest that was found on which the gas can go on without end, in any one direction, through the periodic film. A window is a narrow place between two voids, and a top is a maximum of the energy along a path. The barrier to permeation is the highest top's energy minus the free gas's, and is negative where the whole path lies below that. The barrier to diffusion is that top's energy minus the cell's lowest site's, for a gas that has come to equilibrium among the sites. The gas has to stay whole, with no new covalent bond, though it may bind to a metal's ion, and H₂O, NH₃, HF and H₂ to any cation. Nothing here includes pinholes, cracks, grain boundaries, pores wider than a cell or transport after a reaction, any of which can carry far more in a real film. The potential searched the windows, dropping any hop in which the gas reacts, and it alone shows that a path joins up. DFT converged those of its tops that could be the highest, and their rivals, and then relaxed to both sides of the highest. A ring is a loop of the film's bonds at that top. The gas is followed in straight lines from the top to the minima on both sides, and may cross the smallest ring well before or after the top, which counts only if that ring is still whole. A larger ring is also named if one was found around the gas at the top. A top's lowest vibration is taken for the one along the path, and is left out. The gas's vibrations are harmonic, with the film held. One whose force constant is negative or under 0.05 eV/Å² is listed as soft, and is raised to that wherever it's used. The film's strain energy is that of its atoms as they stand, with the gas taken away, minus the relaxed film's. Two of the film's atoms count as bonded up to 0.33 Å beyond their covalent radii's sum, but not a metal to a metal, Si or Ge, nor two cations that only share an edge. A bond is listed as broken or made only if their distance also changes by more than 0.5 Å.", "cells_with_a_value": 5, "median_barrier_to_permeation_eV": {"r²SCAN+rVV10": 0.34, "rev-vdW-DF2": 0.43, "PBE0-D3(BJ)": 0.32, "r²SCAN": 0.44}, "methods_with_dispersion_agree_on_that": {"on_the_sign": true, "spread_eV": 0.11, "as_a_percent_of_r²SCAN+rVV10's": 32}, "median_barrier_to_diffusion_eV": {"r²SCAN+rVV10": 0.48, "rev-vdW-DF2": 0.56, "PBE0-D3(BJ)": 0.49, "r²SCAN": 0.5}, "r²SCAN+rVV10's_medians_with_the_gas's_zero-point_energy_eV": {"permeation": 0.46, "diffusion": 0.54}, "rough_permeability": {"about": "By transition-state theory at each cell's highest top alone: (kT/h) × (q_top/q_gas) × exp(−E/kT) × L²/(3V) ÷ RT. E is the barrier to permeation with no zero-point energy, L the path's repeat and V the cell's volume. q_top is the partition function of the gas's vibrations there, less the lowest, and q_gas the free ideal gas's in a unit volume, both from the bottoms of their wells. Every method takes r²SCAN+rVV10's vibrations. For a dilute gas, the flux through a film is this times the difference in pressure, divided by the thickness. It leaves out other paths and tops, tunnelling, the film's own motion and any change in the film on heating. It's therefore uncertain by a power of ten at best, and by many where the barrier is high, the film is cold or the cells differ.", "median_log10_of_mol_per_m_s_Pa": {"25 °C": {"r²SCAN+rVV10": -20.4, "rev-vdW-DF2": -21.9, "PBE0-D3(BJ)": -19.8, "r²SCAN": -21.9}, "200 °C": {"r²SCAN+rVV10": -17.6, "rev-vdW-DF2": -18.6, "PBE0-D3(BJ)": -17.3, "r²SCAN": -18.6}, "400 °C": {"r²SCAN+rVV10": -16.2, "rev-vdW-DF2": -16.9, "PBE0-D3(BJ)": -16.0, "r²SCAN": -16.9}, "900 °C": {"r²SCAN+rVV10": -14.7, "rev-vdW-DF2": -15.1, "PBE0-D3(BJ)": -14.6, "r²SCAN": -15.1}}, "r²SCAN+rVV10's_in_each_cell": {"25 °C": [-20.1, -20.4, -20.4, -21.6, -20.0], "200 °C": [-17.5, -17.6, -17.7, -18.5, -17.4], "400 °C": [-16.1, -16.2, -16.3, -16.8, -16.0], "900 °C": [-14.7, -14.7, -14.7, -15.0, -14.6]}}, "by_cell": {"cell 1": {"search": "The potential tried 72 windows and relaxed 26 hops among 35 sites, in 20,022 force calls. The path repeats after 11.4 Å. DFT was run at 2 of its 8 tops, and at 1 of rival paths.", "highest_top": {"energy_above_the_free_gas_eV": {"r²SCAN+rVV10": 0.33, "rev-vdW-DF2": 0.4, "PBE0-D3(BJ)": 0.3, "r²SCAN": 0.43}, "r²SCAN+rVV10": {"it_is": "a converged saddle", "zero-point_energy_above_the_free_gas's_eV": 0.12, "gas's_wavenumbers_per_cm": [280, 380, 480, 680, 4430], "gas's_bonds_Å": [0.74], "nearest_contacts_Å": "H···O 2.26, H···O 2.43, H···O 2.44, H···O 2.65, H···O 2.70, H···Si 2.73", "gas's_Bader_charge": 0.0, "from_its_centre_to_the_untouched_film's_nearest_atom_Å": 1.94, "film's_largest_move_Å": "O 0.52", "film's_strain_energy_eV": 0.17, "film's_bonds_changed": "none", "gas's_atoms_from_its_centre_Å": "H 0.22 -0.03 -0.30; H -0.22 0.03 0.30", "film's_atoms_within_4_Å_of_that_centre": "O -1.71 1.72 0.12; O 1.37 -2.01 0.55; O 2.53 0.27 0.39; O -0.91 -2.25 -1.20; Si -2.34 0.95 -1.15; O -1.28 0.78 -2.39; Si 2.23 -1.08 1.59; O -2.84 -0.50 -0.67; O 1.60 0.23 2.51; O 0.44 2.67 1.28; Ti 0.48 -3.17 -0.48; Ti 2.03 1.94 1.67; Si -2.46 -2.06 -0.68; Si -1.02 3.05 0.68; O 1.53 2.79 -1.88; O -2.56 -2.65 0.82; Si 3.82 1.14 -0.20"}}, "barrier_to_diffusion_eV": {"r²SCAN+rVV10": 0.46, "rev-vdW-DF2": 0.54, "PBE0-D3(BJ)": 0.45, "r²SCAN": 0.47}, "the_step_across_that_top_in_r²SCAN+rVV10": {"gas's_move_Å": 3.7, "film's_largest_move_Å": 0.1, "smallest_ring_found_that_the_gas_passes_through": "Ti₂Si₄O₆", "top_above_the_minima_on_its_two_sides,_at_the_relaxations'_settings_eV": [0.24, 0.25]}}, "cell 2": {"search": "The potential tried 74 windows and relaxed 36 hops among 41 sites, in 22,334 force calls. The path repeats after 11.8 Å. DFT was run at 2 of its 4 tops, and at 5 of rival paths.", "highest_top": {"energy_above_the_free_gas_eV": {"r²SCAN+rVV10": 0.35, "rev-vdW-DF2": 0.39, "PBE0-D3(BJ)": 0.32, "r²SCAN": 0.44}, "r²SCAN+rVV10": {"it_is": "a converged saddle", "zero-point_energy_above_the_free_gas's_eV": 0.11, "gas's_wavenumbers_per_cm": [250, 350, 480, 710, 4420], "gas's_bonds_Å": [0.741], "nearest_contacts_Å": "H···O 2.15, H···O 2.21, H···O 2.42, H···O 2.55, H···Si 2.62, H···Si 3.08", "gas's_Bader_charge": 0.0, "from_its_centre_to_the_untouched_film's_nearest_atom_Å": 2.05, "film's_largest_move_Å": "O 0.34", "film's_strain_energy_eV": 0.14, "film's_bonds_changed": "none", "gas's_atoms_from_its_centre_Å": "H 0.07 0.36 0.05; H -0.07 -0.36 -0.05", "film's_atoms_within_4_Å_of_that_centre": "O -1.53 -0.72 1.56; O 1.71 1.67 -0.39; O 1.20 -0.40 -2.27; Si 2.25 0.47 -1.39; O -0.79 -1.97 -1.71; O 3.14 -0.64 -0.63; Si 0.32 -1.61 -2.84; Ti -3.18 -1.09 0.96; O -0.49 1.41 3.18; Ti -1.45 -0.13 3.23; Si -2.38 -1.86 -2.01; O -1.57 3.06 1.37; O -3.21 -1.88 -0.64; Ti 1.56 3.49 -0.22; Si -0.47 2.90 2.57; O 0.99 3.28 1.89; O -2.63 -0.52 -2.90"}}, "barrier_to_diffusion_eV": {"r²SCAN+rVV10": 0.48, "rev-vdW-DF2": 0.52, "PBE0-D3(BJ)": 0.49, "r²SCAN": 0.5}, "the_step_across_that_top_in_r²SCAN+rVV10": {"gas's_move_Å": 5.0, "film's_largest_move_Å": 0.1, "smallest_ring_found_that_the_gas_passes_through": "Ti₃Si₄O₇", "top_above_the_minima_on_its_two_sides,_at_the_relaxations'_settings_eV": [0.47, 0.48]}}, "cell 3": {"search": "The potential tried 71 windows and relaxed 27 hops among 41 sites, in 23,584 force calls. The path repeats after 16.3 Å. DFT was run at 3 of its 8 tops, and at 0 of rival paths.", "highest_top": {"energy_above_the_free_gas_eV": {"r²SCAN+rVV10": 0.34, "rev-vdW-DF2": 0.43, "PBE0-D3(BJ)": 0.3, "r²SCAN": 0.44}, "r²SCAN+rVV10": {"it_is": "a converged saddle", "zero-point_energy_above_the_free_gas's_eV": 0.14, "gas's_wavenumbers_per_cm": [290, 550, 640, 740, 4400], "gas's_bonds_Å": [0.742], "nearest_contacts_Å": "H···O 2.05, H···O 2.16, H···O 2.20, H···O 2.52, H···O 2.56, H···Si 2.58", "gas's_Bader_charge": 0.0, "from_its_centre_to_the_untouched_film's_nearest_atom_Å": 2.22, "film's_largest_move_Å": "O 0.16", "film's_strain_energy_eV": 0.08, "film's_bonds_changed": "none", "gas's_atoms_from_its_centre_Å": "H -0.31 0.14 -0.15; H 0.31 -0.14 0.15", "film's_atoms_within_4_Å_of_that_centre": "O 2.22 0.34 -0.75; O -2.31 0.46 -0.46; O 1.15 -1.96 1.04; O -1.60 -1.51 1.33; O 0.49 2.40 -0.93; Si -0.41 -2.50 0.91; Si 1.91 1.88 -0.38; O 1.90 2.05 1.22; Ti -2.82 -0.15 1.20; O -0.61 -3.00 -0.62; O -2.24 1.17 2.31; Si -2.71 1.66 -1.45; O -1.55 2.07 -2.51; O -1.17 -1.79 -2.92; Si -0.07 2.73 -2.40; Ti 3.58 -0.72 -1.11; O 2.68 -1.98 -2.04; Si -1.20 -3.17 -2.10"}}, "barrier_to_diffusion_eV": {"r²SCAN+rVV10": 0.53, "rev-vdW-DF2": 0.56, "PBE0-D3(BJ)": 0.48, "r²SCAN": 0.53}, "the_step_across_that_top_in_r²SCAN+rVV10": {"gas's_move_Å": 3.3, "film's_largest_move_Å": 0.2, "smallest_ring_found_that_the_gas_passes_through": "Ti₃Si₄O₇", "top_above_the_minima_on_its_two_sides,_at_the_relaxations'_settings_eV": [0.2, 0.22]}}, "cell 4": {"search": "The potential tried 73 windows and relaxed 33 hops among 38 sites, in 23,834 force calls. The path repeats after 11.8 Å. DFT was run at 1 of its 4 tops, and at 3 of rival paths.", "highest_top": {"energy_above_the_free_gas_eV": {"r²SCAN+rVV10": 0.42, "rev-vdW-DF2": 0.51, "PBE0-D3(BJ)": 0.39, "r²SCAN": 0.52}, "r²SCAN+rVV10": {"it_is": "a converged saddle", "zero-point_energy_above_the_free_gas's_eV": 0.12, "gas's_wavenumbers_per_cm": [190, 410, 600, 690, 4460], "gas's_bonds_Å": [0.738], "nearest_contacts_Å": "H···O 2.19, H···O 2.22, H···O 2.33, H···O 2.50, H···O 2.58, H···Ti 2.75", "gas's_Bader_charge": -0.01, "from_its_centre_to_the_untouched_film's_nearest_atom_Å": 2.16, "film's_largest_move_Å": "O 0.28", "film's_strain_energy_eV": 0.13, "film's_bonds_changed": "none", "gas's_atoms_from_its_centre_Å": "H 0.06 0.36 -0.06; H -0.06 -0.36 0.06", "film's_atoms_within_4_Å_of_that_centre": "O -0.01 -1.77 -1.64; O -2.15 -0.40 1.08; O 1.01 2.33 -0.04; O 2.34 -0.06 -0.99; O -0.34 1.10 2.38; Ti 1.49 -0.94 -2.28; Si -1.53 0.04 2.50; Ti 0.15 2.62 1.50; Ti 2.65 1.72 -0.47; O -2.60 -1.49 -1.31; Si -3.25 -0.87 0.00; Si -1.46 -2.03 -2.30; O 3.00 0.97 1.41; O 0.65 0.20 -3.44; O -1.01 -1.32 3.25; O 1.73 -0.70 3.19; O -1.43 3.36 1.03; Si 3.04 -0.38 2.31"}}, "barrier_to_diffusion_eV": {"r²SCAN+rVV10": 0.56, "rev-vdW-DF2": 0.66, "PBE0-D3(BJ)": 0.57, "r²SCAN": 0.57}, "the_step_across_that_top_in_r²SCAN+rVV10": {"gas's_move_Å": 6.2, "film's_largest_move_Å": 0.0, "smallest_ring_found_that_the_gas_passes_through": "Ti₃Si₃O₆", "top_above_the_minima_on_its_two_sides,_at_the_relaxations'_settings_eV": [0.5, 0.55]}}, "cell 5": {"search": "The potential tried 71 windows and relaxed 14 hops among 40 sites, in 11,734 force calls. The path repeats after 11.8 Å. DFT was run at 1 of its 5 tops, and at 0 of rival paths.", "highest_top": {"energy_above_the_free_gas_eV": {"r²SCAN+rVV10": 0.32, "rev-vdW-DF2": 0.47, "PBE0-D3(BJ)": 0.32, "r²SCAN": 0.43}, "r²SCAN+rVV10": {"it_is": "a converged saddle", "zero-point_energy_above_the_free_gas's_eV": 0.11, "gas's_wavenumbers_per_cm": [220, 390, 510, 660, 4460], "gas's_bonds_Å": [0.739], "nearest_contacts_Å": "H···O 2.24, H···O 2.33, H···O 2.35, H···O 2.41, H···O 2.57, H···Si 2.75", "gas's_Bader_charge": 0.0, "from_its_centre_to_the_untouched_film's_nearest_atom_Å": 1.78, "film's_largest_move_Å": "O 0.98", "film's_strain_energy_eV": 0.15, "film's_bonds_changed": "none", "gas's_atoms_from_its_centre_Å": "H -0.11 0.01 -0.35; H 0.11 -0.01 0.35", "film's_atoms_within_4_Å_of_that_centre": "O -0.63 -1.92 -1.35; O 1.15 2.25 -0.30; O -0.79 -0.76 2.37; O 0.84 1.23 2.20; O 0.13 1.18 -2.46; Si 1.50 1.72 -1.79; O 0.27 -2.80 0.96; Si 0.36 -2.97 -0.63; Si 1.46 2.38 1.27; Si -2.25 -1.76 -1.22; O -2.70 -0.20 -1.55; Si -0.36 0.60 3.09; O 2.63 0.58 -1.76; Si -0.42 -2.35 2.34; O 1.90 -2.74 -1.04; O -2.84 -2.40 0.10; O -1.60 1.63 3.21"}}, "barrier_to_diffusion_eV": {"r²SCAN+rVV10": 0.47, "rev-vdW-DF2": 0.61, "PBE0-D3(BJ)": 0.49, "r²SCAN": 0.49}, "the_step_across_that_top_in_r²SCAN+rVV10": {"gas's_move_Å": 6.1, "film's_largest_move_Å": 0.6, "smallest_ring_found_that_the_gas_passes_through": "Si₇O₇", "larger_ring_found_around_the_gas_at_the_top": "TiSi₇O₈", "top_above_the_minima_on_its_two_sides,_at_the_relaxations'_settings_eV": [0.48, 0.4]}}}, "notes_on_the_results": {"doubts": ["At cell 1's lowest site, the film has settled 0.05 eV below its first form, even with the gas taken out, so that energy counts from the settled film."]}, "run_times": ["r²SCAN+rVV10 relaxation and vibrations of the free gas, in VASP (2 atoms): 198 s on 16 vCPUs (AMD EPYC).", "single points in r²SCAN+rVV10, then rev-vdW-DF2, then r²SCAN, then PBE0-D3(BJ), in VASP, 17 runs (2 to 110 atoms): 162 to 4,448 s each on 16 vCPUs (AMD EPYC, Intel Xeon).", "r²SCAN+rVV10 relaxation of the film alone, in VASP, 12 runs (108 atoms): 288 to 1,134 s each on 16 vCPUs (AMD EPYC, Intel Xeon).", "the search for sites and paths with the learned potential PET-MAD-S 1.6, 5 runs (110 atoms): 1,278 to 5,891 s each on 16 vCPUs (AMD EPYC, Intel Xeon).", "r²SCAN+rVV10 relaxation of the gas at a site, in VASP, 20 runs (110 atoms): 282 to 749 s each on 16 vCPUs (AMD EPYC, Intel Xeon).", "r²SCAN+rVV10 search for the saddle at a top, in VASP, 18 runs (110 atoms): 471 to 2,350 s each on 16 vCPUs (AMD EPYC, Intel Xeon).", "r²SCAN+rVV10 relaxations from both sides of the highest top, in VASP, 5 runs (110 atoms): 1,515 to 2,902 s each on 16 vCPUs (AMD EPYC, Intel Xeon).", "single points in r²SCAN+rVV10, in VASP, 10 runs (108 atoms): 427 to 611 s each on 16 vCPUs (AMD EPYC, Intel Xeon).", "r²SCAN+rVV10 vibrations of the gas in the held film, in VASP, 10 runs (110 atoms): 744 to 1,953 s each on 16 vCPUs (AMD EPYC, Intel Xeon)."]}